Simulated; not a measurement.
{"formula": "Pd6ZnSb2", "space_group": "P-62m", "property": "Bader charges", "method": {"name": "r²SCAN, with Bader's analysis of the density", "program": "our DFT code", "known_error": "In our tests on over 100 crystals, our DFT code's and VASP's mean charges of an element differed by 0.01 e in the median, and by about 0.3 e at most, in perchlorates, where our DFT code's match a calculation with all the electrons."}, "notes": ["Sites are numbered by element in the order of the structure's list, and are given only where an element's atoms differ by 0.05 e or more.", "A Bader charge is not an oxidation state: in a salt it's usually smaller, and in an alloy it also counts how the atoms share the space.", "Our own script averages the atoms' charges, and gives any maximum of the density on a bond between two like atoms of a non-metal or metalloid to those atoms.", "Electrons between the atoms, as in an electride, count as an atom's unless the density has a maximum there.", "The values leave out spin–orbit coupling."], "structure": {"cell": {"a": 7.036, "c": 3.449}, "sites": [["Pd", "3f", 0.3824, 0, 0], ["Pd", "3g", 0.7352, 0, 0.5], ["Zn", "1a", 0, 0, 0], ["Sb", "2d", "1/3", "2/3", 0.5]], "relaxed_in": "r²SCAN", "starting_structure": "a calculated one from the Alexandria database"}, "values": {"mean_charges_e": {"Pd": -0.26, "Zn": 0.43, "Sb": 0.56}, "charges_of_unlike_sites_e": {"Pd1": -0.23, "Pd2": -0.29}, "mean_basin_volumes_Å3": {"Pd": 17.0, "Zn": 10.9, "Sb": 17.5}}, "ground_state": {"method": "r²SCAN", "program": "our DFT code", "energy_above_hull_meV_per_atom": 25, "magnetic_order": "none"}, "run_times": {"this_property": ["Our DFT code, r²SCAN single point with Bader charges (9 atoms, 686 k-points): 35 s on 4 vCPUs (AMD EPYC)."]}}